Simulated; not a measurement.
{"formula": "TlBr", "space_group": "Pm-3m", "property": "formation and cohesive energy", "units": {"formation energy": "eV per atom", "cohesive energy": "eV per atom"}, "notes": ["The measured volume is a single paper's, mostly at room temperature, and other papers' can differ from it by 1 or 2%.", "These energies are for 0 K, without zero-point motion, and without spin–orbit coupling unless their method names it.", "The starting structure is a measured one from the Crystallography Open Database, with 2 atoms in the primitive cell.", "A method without structure_from relaxed the crystal itself. Its time sums all of its runs on this crystal, with any search of magnetic orders. A method with structure_from starts from that ground state, whose runs its time leaves out, and so does one with relaxed_again_from, which then relaxes the crystal by its own method. Runs on elements and free atoms, which many crystals share, are mostly left out too. Machines differ, so like runs' times can differ severalfold. K-points are counted before symmetry."], "calculated": {"learned potentials": [{"method": "MACE-MPA-0 (a learned potential that was trained on PBE), at its own relaxed structure and not DFT's", "program": "UPET 0.3.1; MACE 0.3.16; ASE 3.30", "values": {"formation energy": -0.847}, "vCPU_hours": 0.22, "longest_run": "The learned potentials MACE-MPA-0, PET-MAD, PET-OMat and PET-OMATPES, relaxation in each (11 atoms): 33 s on 4 vCPUs (AMD EPYC)", "time_is_shared_with": ["PET-MAD", "PET-OMATPES", "PET-OMat"]}, {"method": "PET-MAD (a learned potential that was trained on r²SCAN), at its own relaxed structure and not DFT's", "program": "UPET 0.3.1; MACE 0.3.16; ASE 3.30", "values": {"formation energy": -0.989}, "vCPU_hours": 0.22, "longest_run": "The learned potentials MACE-MPA-0, PET-MAD, PET-OMat and PET-OMATPES, relaxation in each (11 atoms): 33 s on 4 vCPUs (AMD EPYC)", "time_is_shared_with": ["PET-OMATPES", "PET-OMat", "MACE-MPA-0"]}, {"method": "PET-OMat (a learned potential that was trained on PBE), at its own relaxed structure and not DFT's", "program": "UPET 0.3.1; MACE 0.3.16; ASE 3.30", "values": {"formation energy": -0.85}, "vCPU_hours": 0.22, "longest_run": "The learned potentials MACE-MPA-0, PET-MAD, PET-OMat and PET-OMATPES, relaxation in each (11 atoms): 33 s on 4 vCPUs (AMD EPYC)", "time_is_shared_with": ["PET-MAD", "PET-OMATPES", "MACE-MPA-0"]}, {"method": "PET-OMATPES (a learned potential that was trained on r²SCAN), at its own relaxed structure and not DFT's", "program": "UPET 0.3.1; MACE 0.3.16; ASE 3.30", "values": {"formation energy": -0.979}, "vCPU_hours": 0.22, "longest_run": "The learned potentials MACE-MPA-0, PET-MAD, PET-OMat and PET-OMATPES, relaxation in each (11 atoms): 33 s on 4 vCPUs (AMD EPYC)", "time_is_shared_with": ["PET-MAD", "PET-OMat", "MACE-MPA-0"]}], "the local density approximation": [{"method": "LDA", "program": "our DFT code", "notes": ["Its PAW files were made for PBE, and in tests two programs' LDA formation energies typically differed by 0.01 eV per atom, and by 0.02 in oxides."], "values": {"formation energy": -0.746}, "volume_above_measured_percent": -10.2, "vCPU_hours": 0.0089, "longest_run": "Our DFT code, LDA relaxation (2 atoms, 686 k-points, 4 steps): 3 s on 4 vCPUs (Intel Xeon)"}], "GGAs": [{"method": "AM05", "program": "VASP 6.6.1", "values": {"formation energy": -0.766}, "volume_above_measured_percent": -0.8}, {"method": "BLYP", "program": "our DFT code", "values": {"formation energy": -0.906}, "volume_above_measured_percent": 16.6, "vCPU_hours": 0.01, "longest_run": "Our DFT code, BLYP relaxation (2 atoms, 128 k-points, 8 steps): 3 s on 4 vCPUs (Intel Xeon)"}, {"method": "PBE", "program": "VASP 6.6.1", "values": {"formation energy": -0.836}, "volume_above_measured_percent": 5.5}, {"method": "PBE", "program": "our DFT code", "values": {"formation energy": -0.836}, "volume_above_measured_percent": 5.6, "vCPU_hours": 0.0078, "longest_run": "Our DFT code, PBE relaxation (2 atoms, 128 k-points, 5 steps): 2 s on 4 vCPUs (Intel Xeon)"}, {"method": "PBEsol", "program": "our DFT code", "values": {"formation energy": -0.774}, "volume_above_measured_percent": -4.9, "vCPU_hours": 0.0078, "longest_run": "Our DFT code, PBEsol relaxation (2 atoms, 128 k-points, 6 steps): 2 s on 4 vCPUs (Intel Xeon)"}, {"method": "PBEsol", "program": "VASP 6.6.1", "values": {"formation energy": -0.774}, "volume_above_measured_percent": -4.9}, {"method": "revPBE", "program": "our DFT code", "values": {"formation energy": -0.846}, "volume_above_measured_percent": 14.1, "vCPU_hours": 0.0089, "longest_run": "Our DFT code, revPBE relaxation (2 atoms, 128 k-points, 8 steps): 3 s on 4 vCPUs (Intel Xeon)"}, {"method": "RPBE", "program": "our DFT code", "values": {"formation energy": -0.862}, "volume_above_measured_percent": 17.8, "vCPU_hours": 0.01, "longest_run": "Our DFT code, RPBE relaxation (2 atoms, 128 k-points, 8 steps): 3 s on 4 vCPUs (Intel Xeon)"}], "GGAs with dispersion forces": [{"method": "BEEF-vdW", "program": "VASP 6.6.1", "values": {"formation energy": -0.918}, "volume_above_measured_percent": 10.5}, {"method": "optB86b-vdW", "program": "VASP 6.6.1", "values": {"formation energy": -0.852}, "volume_above_measured_percent": -1.3}, {"method": "optB88-vdW", "program": "VASP 6.6.1", "values": {"formation energy": -0.888}, "volume_above_measured_percent": 1.1}, {"method": "PBE+D3", "program": "our DFT code", "caution": "Some of these results are doubtful; see the notes after them.", "values": {"formation energy": -0.852}, "volume_above_measured_percent": 8.2, "vCPU_hours": 0.01, "longest_run": "Our DFT code, PBE+D3 relaxation (2 atoms, 128 k-points, 13 steps): 3 s on 4 vCPUs (Intel Xeon)", "notes_on_the_results": {"notes": ["D3's coefficients change steeply with this crystal's size, which may have given it a false cell, energy, modulus or magnetic order."]}}, {"method": "rev-vdW-DF2", "program": "VASP 6.6.1", "values": {"formation energy": -0.853}, "volume_above_measured_percent": -0.4}, {"method": "rVV10", "program": "VASP 6.6.1", "values": {"formation energy": -0.86}, "volume_above_measured_percent": 1.7}, {"method": "vdW-DF-cx", "program": "VASP 6.6.1", "values": {"formation energy": -0.824}, "volume_above_measured_percent": -3.7}, {"method": "vdW-DF2", "program": "VASP 6.6.1", "values": {"formation energy": -0.975}, "volume_above_measured_percent": 13.6}, {"method": "vdW-DF3-opt2", "program": "VASP 6.6.1", "values": {"formation energy": -0.846}, "volume_above_measured_percent": -1.7}, {"method": "BEEF-vdW, with its ensemble's spread", "program": "VASP 6.6.1", "relaxed_again_from": "r²SCAN+rVV10", "uncertainty_of_the_calculation": {"formation energy": 0.11}, "values": {"formation energy": -0.918}}], "meta-GGAs": [{"method": "LAK", "program": "VASP 6.6.1", "values": {"formation energy": -1.082}, "volume_above_measured_percent": 8.4}, {"method": "MS2", "program": "VASP 6.6.1", "values": {"formation energy": -0.784}, "volume_above_measured_percent": -1.4}, {"method": "OFR2", "program": "VASP 6.6.1", "notes": ["In our tests this functional took one or more elements, which it isn't run on, to energies that seem too low by over 0.1 eV per atom. A compound could do the same."], "values": {"formation energy": -0.872}, "volume_above_measured_percent": -3.8}, {"method": "revTPSS", "program": "VASP 6.6.1", "notes": ["In our tests this functional took one or more elements, which it isn't run on, to energies that seem too low by over 0.1 eV per atom. A compound could do the same."], "values": {"formation energy": -0.832}, "volume_above_measured_percent": -1.5}, {"method": "r²SCAN", "program": "our DFT code", "values": {"formation energy": -0.971, "cohesive energy": 2.68}, "volume_above_measured_percent": 1.3, "vCPU_hours": 0.017, "longest_run": "Our DFT code, r²SCAN relaxation (2 atoms, 128 k-points, 4 steps): 5 s on 4 vCPUs (Intel Xeon Platinum 8488C)"}, {"method": "r²SCAN", "program": "VASP 6.6.1", "values": {"formation energy": -0.974, "cohesive energy": 2.67}, "volume_above_measured_percent": 1.2}, {"method": "r²SCAN", "program": "ABINIT 10.8.3", "values": {"formation energy": -0.979}, "volume_above_measured_percent": 1.3}, {"method": "r²SCAN+D3", "program": "our DFT code", "values": {"formation energy": -0.966}, "volume_above_measured_percent": -1.3, "vCPU_hours": 0.016, "longest_run": "Our DFT code, r²SCAN+D3 relaxation (2 atoms, 128 k-points, 6 steps): 4 s on 4 vCPUs (Intel Xeon)"}, {"method": "r²SCAN+D4", "program": "our DFT code", "values": {"formation energy": -0.981}, "volume_above_measured_percent": 0.9, "vCPU_hours": 0.012, "longest_run": "Our DFT code, r²SCAN+D4 relaxation (2 atoms, 686 k-points, 4 steps): 4 s on 4 vCPUs (Intel Xeon)"}, {"method": "r²SCAN+rVV10", "program": "our DFT code", "values": {"formation energy": -0.954, "cohesive energy": 2.87}, "volume_above_measured_percent": -2.5, "vCPU_hours": 0.021, "longest_run": "Our DFT code, r²SCAN+rVV10 relaxation (2 atoms, 128 k-points, 5 steps): 6 s on 4 vCPUs (Intel Xeon)"}, {"method": "r²SCAN-L", "program": "VASP 6.6.1", "notes": ["In our tests this functional took one or more elements, which it isn't run on, to energies that seem too low by over 0.1 eV per atom. A compound could do the same."], "values": {"formation energy": -0.981}, "volume_above_measured_percent": 2.0}, {"method": "SCAN", "program": "VASP 6.6.1", "values": {"formation energy": -0.906}, "volume_above_measured_percent": -0.3}, {"method": "r²SCAN+rVV10, corrected for spin–orbit coupling", "program": "our DFT code", "structure_from": "r²SCAN+rVV10", "spin_orbit_shift_from": {"formation energy": "r²SCAN+rVV10+SOC in our DFT code", "cohesive energy": "r²SCAN+rVV10+SOC in our DFT code"}, "values": {"formation energy": -0.868}, "vCPU_hours": 0.017, "longest_run": "Our DFT code, r²SCAN+rVV10+SOC single point with band energies (2 atoms, 5×5×5 k-mesh, with a search for the band edges over many further k-points): 10 s on 4 vCPUs (Intel Xeon)"}, {"method": "r²SCAN, corrected for spin–orbit coupling", "program": "our DFT code", "structure_from": "r²SCAN", "spin_orbit_shift_from": {"formation energy": "r²SCAN+SOC in our DFT code", "cohesive energy": "r²SCAN+SOC in our DFT code"}, "values": {"formation energy": -0.884}, "vCPU_hours": 0.014, "longest_run": "Our DFT code, r²SCAN+SOC single point with band energies (2 atoms, 5×5×5 k-mesh, with a search for the band edges over many further k-points): 11 s on 4 vCPUs (Intel Xeon 6975P-C)"}], "hybrid functionals": [{"method": "B3LYP", "program": "our DFT code", "values": {"formation energy": -0.991}, "volume_above_measured_percent": 12.8, "vCPU_hours": 0.12, "longest_run": "Our DFT code, B3LYP relaxation (2 atoms, 5×5×5 k-mesh, 5 steps): 17 s on 16 vCPUs (Intel Xeon)"}, {"method": "HSE06", "program": "our DFT code", "values": {"formation energy": -0.902}, "volume_above_measured_percent": 4.1, "vCPU_hours": 0.11, "longest_run": "Our DFT code, HSE06 relaxation (2 atoms, 5×5×5 k-mesh, 4 steps): 13 s on 16 vCPUs (Intel Xeon)"}, {"method": "HSE06", "program": "VASP 6.6.1", "values": {"formation energy": -0.91}, "volume_above_measured_percent": 4.1}, {"method": "HSE06+D3", "program": "our DFT code", "values": {"formation energy": -0.885}, "volume_above_measured_percent": -3.8, "vCPU_hours": 0.16, "longest_run": "Our DFT code, HSE06 single point with band energies (2 atoms, 128 k-points, bands at 1 k-point): 17 s on 16 vCPUs (Intel Xeon)"}, {"method": "HSEsol", "program": "our DFT code", "values": {"formation energy": -0.86}, "volume_above_measured_percent": -3.6, "vCPU_hours": 0.11, "longest_run": "Our DFT code, HSEsol relaxation (2 atoms, 5×5×5 k-mesh, 5 steps): 16 s on 16 vCPUs (Intel Xeon)"}, {"method": "PBE0", "program": "our DFT code", "values": {"formation energy": -0.924}, "volume_above_measured_percent": 3.6, "vCPU_hours": 0.31, "longest_run": "Our DFT code, PBE0 relaxation (2 atoms, 5×5×5 k-mesh, 4 steps): 58 s on 16 vCPUs (Intel Xeon)"}, {"method": "r²SCAN0", "program": "our DFT code", "values": {"formation energy": -1.023}, "volume_above_measured_percent": 1.4, "vCPU_hours": 0.093, "longest_run": "Our DFT code, r²SCAN0 relaxation (2 atoms, 5×5×5 k-mesh, 3 steps): 11 s on 16 vCPUs (Intel Xeon)"}, {"method": "r²SCANh", "program": "our DFT code", "values": {"formation energy": -0.994}, "volume_above_measured_percent": 1.3, "vCPU_hours": 0.071, "longest_run": "Our DFT code, r²SCANh relaxation (2 atoms, 5×5×5 k-mesh, 2 steps): 7 s on 16 vCPUs (Intel Xeon)"}, {"method": "HSE06, corrected for spin–orbit coupling", "program": "our DFT code", "structure_from": "HSE06", "spin_orbit_shift_from": {"formation energy": "r²SCAN+SOC in our DFT code"}, "values": {"formation energy": -0.814}, "vCPU_hours": 0.054, "longest_run": "Our DFT code, HSE06+SOC single point with band energies (2 atoms, 54 k-points, bands at 1 k-point): 10 s on 16 vCPUs (Intel Xeon)"}], "the RPA": [{"method": "RPA", "program": "VASP 6.6.1", "structure_from": "r²SCAN+rVV10", "uncertainty_of_the_calculation": {"formation energy": 0.03, "cohesive energy": 0.06}, "notes": ["The RPA's orbitals, r²SCAN's and not PBEsol's, were chosen here partly because they matched measured energies and volumes slightly better, in tests that may have included this crystal."], "values": {"formation energy": -0.98, "cohesive energy": 2.68}}], "quantum Monte Carlo and coupled clusters": [{"method": "AFQMC", "program": "Our DFT code; VASP 6.6.1", "structure_from": "r²SCAN+rVV10", "uncertainty_of_the_calculation": {"cohesive energy": 0.07}, "notes": ["Our DFT code calculated the energy by auxiliary-field quantum Monte Carlo (AFQMC) for the structure that r²SCAN+rVV10 relaxed, in a supercell of 4 atoms at one k-point, with a basis made from PBEsol's orbitals. VASP carried it to the infinite crystal by the random-phase approximation (RPA) on Hartree–Fock orbitals."], "values": {"cohesive energy": 2.84}}]}, "without_a_value": [{"methods": ["diffusion Monte Carlo on cohesion"], "why": "Our set-up doesn't run it: This tool has no energy for a free atom of Tl."}]}